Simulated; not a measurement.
{"fragment": "Al(hfac)", "formula": "AlC5HO2F6", "abbreviations": {"hfac": "hexafluoroacetylacetonate, C5HO2F6"}, "face": "Ru(0001)", "about": "Part of a network of reactions for the thermal atomic layer deposition of Ru on itself. The slab was cut from the crystal at rev-vdW-DF2's lattice (a = 2.711, c = 4.276 Å), and is 6.4 Å thick, with its lowest 50% of atoms held. In rev-vdW-DF2's tests of this slab with Cl, CO and an adatom, a finer k-mesh than the energies' moved an energy of adsorption by up to 0.01 eV (0.5%), a wider cell (where the site was the same) by 0.01 eV (0.6%), and more held layers by 0.07 eV (3.3%), where the percentages are of those energies' mean size.", "method": "Plane-wave PAW DFT. rev-vdW-DF2 made the structures and vibrations, from starts that learned potentials proposed, and r²SCAN+rVV10, optB88-vdW and RPBE are single points on those structures. optB88-vdW is close kin to rev-vdW-DF2, so their agreement shows little, and RPBE has no dispersion, so it binds large fragments too weakly. A star marks what is adsorbed. Each fragment is alone in its cell on a clean face, where a film that grows is crowded and rough. Energies are electronic, with no zero-point energy unless they say so. The slab is Ru100, with its lowest 50 atoms held, in a cell of 1.59 nm² by 27.5 Å, with a dipole correction. Its k-mesh is 2×2 shifted for structures and 3×3 shifted for energies, which are extrapolated from a Gaussian smearing of 0.2 eV. Each energy had a search for lower electronic states. rev-vdW-DF2's also tested for a magnet, and the other methods have spin only where it found one. Free molecules and solids were relaxed in rev-vdW-DF2 too, in cells and meshes of their own, and each method has one cutoff for them and the slab. Atoms count as bonded within 1.22 times the sum of their covalent radii plus 0.1 Å, and hollows of different stacking aren't told apart. Wavenumbers are with the slab held still, so by the reduced mass the stretch of a bond to one of its atoms is too low, by up to about half where that atom is much the lighter.", "search": "The learned potential PET-MAD relaxed 112 starts, which were made by docking it at random sites. It then tried 96 changes to the lowest. Another learned potential relaxed 144 more starts. DFT relaxed 4 of the proposed structures.", "known_errors": ["Against 9 binding energies of H, O and small molecules on Ru, Rh and Ir, derived from measurements, the mean absolute error was 0.33 eV (29% of the mean size) in rev-vdW-DF2, 0.49 (43%) in r²SCAN+rVV10, 0.33 (29%) in optB88-vdW and 0.29 (25%) in RPBE. In rev-vdW-DF2, all of them were too strong. RPBE's error is mostly that of NH₃ and two alkanes, which it binds too weakly or not at all. In rev-vdW-DF2, 7 differences between them of over 0.2 eV (0.61 on average) were 25% off, and 100% had the right sign. So rev-vdW-DF2 missed our pass mark (0.2 eV and 25%, with differences under 50% off and 85% right in sign). Trends between faces are barely tested. No measured case had a halogen, a precursor or a large ligand, or was on Mo or a compound.", "In all 26 whole reactions that were checked against tabulated enthalpies (of metal halides, carbonyls and RuO₄), all four methods put the way from the gaseous precursor to the film too far uphill, by a mean 1.6 to 1.9 eV a molecule (47% to 57% of the mean size). Their spread doesn't show this error, and how it's shared among the steps is unknown.", "A random 75 early fragments were searched again, about three times as hard and from another seed. In rev-vdW-DF2 that found a state over 0.1 eV lower (3% of a mean formation energy) in 6 of them, by at most 0.8 eV. The larger ones among them had had about 50 to 65 starts on PET-MAD, where later ones have 112."], "first_starts_that_became_something_else_on_PET-MAD": {"AlH(CF3C(O)CC(CF3)O)*": 6, "Al(CF3C(O)CC(CF3)O)* + H*": 6, "Al(CF3C(O)CHC(CF)O)* + 2 F*": 1, "Al(CF2C(O)CHC(CF3)O)F*": 1, "others": 1}, "formation_energy_eV": {"reaction": "Al(solid) + 2 H2O(g) + 5 CH4(g) + 6 HF(g) → Al(hfac)* + 14.5 H2(g)", "rev-vdW-DF2": 5.72, "r²SCAN+rVV10": 5.95, "optB88-vdW": 5.34, "RPBE": 9.73, "range": "4.39 eV, 66% of their mean size (0.61 eV without RPBE)", "signs": "agree"}, "in_rev-vdW-DF2": {"bonded": "Al to 3 Ru; O to 1 Ru (×2); C to 1 Ru (×3)", "bonds_to_the_slab_Å": {"Al1–Ru(s)": [2.49, 2.59, 2.76], "O2–Ru(s)": [2.15], "C3–Ru(s)": [2.21], "C4–Ru(s)": [2.22], "C6–Ru(s)": [2.17], "O7–Ru(s)": [2.31]}, "own_bonds_Å": {"Al1–O2": 1.84, "O2–C3": 1.43, "C3–C4": 1.47, "C4–C6": 1.44, "Al1–O7": 1.82, "C6–O7": 1.4, "C6–C8": 1.52, "C8–F9": 1.35, "C8–F10": 1.38, "C8–F11": 1.35, "C3–C12": 1.52, "C12–F13": 1.35, "C12–F14": 1.35, "C12–F15": 1.37}, "bader_charge_e": -0.29, "bader_charges_e": {"Al1": 1.77, "O2": -1.22, "C3": 0.36, "C4": -0.11, "C6": 0.41, "O7": -1.24, "C8": 1.72, "F9": -0.64, "F10": -0.63, "F11": -0.61, "C12": 1.73, "F13": -0.64, "F14": -0.64, "F15": -0.62}, "work_function_eV": {"clean": 5.29, "with_it": 5.24}, "d_band_centre_of_the_bonded_atoms_when_clean_eV": -1.46, "largest_move_of_a_slab_atom_Å": 0.16, "wavenumbers_cm-1": "51 61 62 64 72 83 105 148 193 196 212 255 273 285 304 331 350 381 387 418 482 506 511 525 593 601 624 648 677 735 768 774 873 926 965 1032 1045 1087 1092 1132 1176 1209 1223 1383 3052", "poses_and_their_eV_above_it_on_the_structures_mesh": [["Al to 3 Ru; O to 1 Ru (×2); C to 1 Ru (×3)", 0.0], ["Al to 3 Ru; C to 1 Ru (×3); O to 1 Ru", 0.34], ["Al to 3 Ru; O to 1 Ru; C to 1 Ru", 0.54], ["Al to 3 Ru", 0.88]], "structure_Å": "Al1 0.00 0.00 2.04; O2 1.54 -1.02 2.03; C3 1.80 -2.43 2.08; C4 0.57 -3.24 2.17; H5 0.71 -4.23 2.61; C6 -0.79 -2.74 2.18; O7 -1.16 -1.39 2.24; C8 -1.78 -3.53 3.02; F9 -1.57 -4.87 2.98; F10 -3.07 -3.31 2.61; F11 -1.72 -3.15 4.32; C12 2.78 -2.67 3.22; F13 3.09 -3.98 3.34; F14 3.93 -1.98 3.05; F15 2.26 -2.27 4.41; Ru(s) -1.66 -0.92 0.03; Ru(s) 1.19 -0.88 -0.09; Ru(s) -0.27 1.49 0.06; Ru(s) 2.43 -3.18 0.10; Ru(s) -0.32 -3.30 0.13"}, "run_times": ["a search for a fragment's poses with the learned potential PET-MAD (115 atoms): 1,019 s on 16 vCPUs (AMD EPYC).", "relaxations with a learned potential, and not DFT (115 atoms): 26 s on one shared H100.", "rev-vdW-DF2 relaxation of a slab, 5 runs (100 to 115 atoms): 82 to 813 s each on 16 vCPUs (AMD EPYC, Intel Xeon).", "rev-vdW-DF2 single point on a slab, with a search for lower electronic states, 2 runs (100 atoms): 43 to 1,062 s each on 16 vCPUs (AMD EPYC).", "r²SCAN+rVV10 single point on a slab, with a search for lower electronic states, 2 runs (100 to 115 atoms): 330 to 1,128 s each on 16 vCPUs (AMD EPYC, Intel Xeon).", "optB88-vdW single point on a slab, with a search for lower electronic states, 2 runs (100 to 115 atoms): 94 to 152 s each on 16 vCPUs (AMD EPYC).", "RPBE single point on a slab, with a search for lower electronic states, 2 runs (100 to 115 atoms): 73 to 201 s each on 16 vCPUs (AMD EPYC, Intel Xeon).", "a run of the DFT code that needed more memory (115 atoms): 869 s on 16 vCPUs (AMD EPYC).", "rev-vdW-DF2 single point on a slab, with a search for lower electronic states (115 atoms): 1,522 s on 32 vCPUs (Intel Xeon).", "rev-vdW-DF2 force constants of an adsorbate by finite differences in the DFT code, 3 runs (115 atoms): 1,389 to 1,450 s each on 16 vCPUs (AMD EPYC)."]}